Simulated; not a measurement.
{"formula": "Ti3Ru4Si", "space_group": "R-3m", "property": "band gap", "method": {"name": "HSE06, without phonons or spin–orbit coupling, but for the values that name the coupling", "program": "dft"}, "notes": ["The change that spin–orbit coupling makes to the gap is from HSE06 made self-consistent with it.", "Coordinates of k are in the reciprocal axes of the conventional cell."], "caution": "The crystal's structure or ground state is in some doubt; see the notes after the results.", "structure": {"cell": {"a": 4.272, "c": 21.048}, "sites": [["Ti", "3a", 0, 0, 0], ["Ti", "6c", 0, 0, 0.2471], ["Ru", "6c", 0, 0, 0.1252], ["Ru", "6c", 0, 0, 0.3757], ["Si", "3b", 0, 0, 0.5]], "relaxed_in": "r²SCAN", "starting_structure": "a calculated one from the Alexandria database"}, "values": {"band_gap_eV": 0.48, "gap_type": "direct", "valence_top_at": "zone-boundary point k = (0, 0.5, 1)", "conduction_bottom_at": "zone-boundary point k = (0, 0.5, 1)", "least_direct_gap_eV": 0.48, "band_gap_with_spin_orbit_eV": 0.42, "least_direct_gap_with_spin_orbit_eV": 0.42}, "ground_state": {"method": "r²SCAN", "program": "dft", "energy_above_hull_meV_per_atom": 13, "band_gap_eV": 0.0, "magnetic_order": "none"}, "notes_on_the_results": {"notes": ["The remaining notes are on the crystal's structure and ground state.", "The ground state's bands, in r²SCAN, touch or overlap only slightly, and that functional can close a real gap."], "on_the_method": {"known_error": "In our tests on 13 compounds of Ru, Rh or Os without moments, to which it gave under 2.3 eV, HSE06's gap was always wider than the measured one, by 0.35 eV on average."}}, "run_times": {"this_property": ["HSE06 single point with band energies, 2 runs (8 atoms, 196 k-points): 22 s (bands at 3 k-points) and 38 s (bands at 5 k-points) on 16 vCPUs.", "r²SCAN+SOC single point with band energies (8 atoms, 256 k-points, with a search for the band edges over many further k-points): 11 s on 16 vCPUs (AMD EPYC).", "HSE06+SOC single point with band energies, 2 runs (8 atoms, 196 k-points): 4.7 min (bands at 5 k-points) and 5.1 min (bands at 3 k-points) on 16 vCPUs (AMD EPYC).", "Together these used 2.9 vCPU-hours."]}}